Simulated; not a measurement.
{"conductor": "MoSi2 (C11b)", "boundary": "Σ5 (001) twist boundary", "disorientation_deg": 36.9, "series": ["The resistance of grain boundaries in MoSi2 (C11b): twist on (001)", "The resistance of the Σ5 (001) twist boundary in C11b conductors"], "method": "Landauer transmission at zero bias between two semi-infinite perfect crystals, from plane-wave PAW DFT in our DFT code, in r²SCAN, PBEsol and LAK (the meta-GGA of Lebeda, Aschebrock and Kümmel), all on one structure. The junction's potential comes from a slab of 270 atoms, with about 25 Å or more of each crystal, k-points that span 38 Å or more, a Gaussian smearing of 0.1 eV and no search for lower electronic states. The program then solved that slab again with Fermi–Dirac occupations at 300 K, on k-points that it chose for an error of 1% in the resistance (300 inequivalent ones in r²SCAN, where the table of runs counts the first run's). Each crystal's potential comes from a bulk run of its own. The plane waves fade out smoothly around 450 eV in r²SCAN, 300 eV in PBEsol and 570 eV in LAK. The conductance per area, G, is averaged over the electrons' energies at 300 K, with the atoms at rest, and is summed over 1,133 inequivalent k-points in r²SCAN, which the program refined. With G₁ and G₂ the perfect crystals' ballistic conductances, the specific resistance is 1/G − (1/G₁ + 1/G₂)/2, a formula that takes the arriving electrons' directions to be randomised. 1 fΩ m² is 10⁻¹⁵ Ω m².", "structure_found_by": "The clean boundary is flat, ordered and at 0 K. 909 trials on interatomic potentials, ranked by the learned potential PET-MAD, proposed its forms, at the crystal's own composition. r²SCAN relaxed the best in a periodic bicrystal, whose boundaries are about 16 Å apart, and this is the lowest that ended soundly, or the simplest that ties with it. It was then set between two perfect crystals at r²SCAN's lattice, which were held at the offset of that bicrystal's grains, and r²SCAN relaxed the 21 Å between them again, in a slab with about 7 Å or more of each.", "tests": "On 15 ordered grain boundaries in 11 conductors, 25 Å of each crystal in the slab changed the resistance by at most 0.5%. Relaxing a region about 10 Å thicker around each of those boundaries changed its resistance by at most 2%. As a second code, SIESTA with TBtrans repeated 200 of our smaller ordered boundaries in PBEsol, on the same structures and by the same formula. Of those, 95 had a guest, and 183 were drawn at random. It gave no result on 2 more. Our DFT code's whole resistance differed from SIESTA's by a median 1.3%, and by at most 20%.", "lab_check": "We found no usable measurement of the resistance of a boundary or fault in such a compound. On elemental metals' clean boundaries this method missed its lab check, as in earlier studies, since real polycrystals resisted up to several times as much.", "doubts": ["Some of these results are doubtful; see the notes after them."], "results": {"r²SCAN": {"specific_resistance_fOhm_m2": 48.0, "conductance_per_fOhm_m2": 0.01776, "perfect_crystal's_ballistic_conductance_per_fOhm_m2": 0.12, "percent_of_channels_reflected": 85.2, "percent_that_must_reflect_for_want_of_a_channel_at_the_same_wavevector_of_this_cell": 13.0, "program's_estimate_of_the_k_sum's_error_in_the_conductance_percent": 0.9}, "PBEsol": {"specific_resistance_fOhm_m2": 38.3, "conductance_per_fOhm_m2": 0.02197, "perfect_crystal's_ballistic_conductance_per_fOhm_m2": 0.138, "percent_of_channels_reflected": 84.1, "percent_that_must_reflect_for_want_of_a_channel_at_the_same_wavevector_of_this_cell": 8.0, "program's_estimate_of_the_k_sum's_error_in_the_conductance_percent": 0.9}, "LAK": {"specific_resistance_fOhm_m2": 57.2, "conductance_per_fOhm_m2": 0.01495, "perfect_crystal's_ballistic_conductance_per_fOhm_m2": 0.103, "percent_of_channels_reflected": 85.5, "percent_that_must_reflect_for_want_of_a_channel_at_the_same_wavevector_of_this_cell": 16.0, "program's_estimate_of_the_k_sum's_error_in_the_conductance_percent": 0.9}}, "range_across_methods_as_percent_of_their_mean": 39.5, "resistivity_that_one_such_boundary_across_a_line_every_10_nm_would_add_uOhm_cm": {"r²SCAN": 480, "PBEsol": 383, "LAK": 572}, "copper_calculated_likewise": {"boundary": "Σ5 (210)[001] symmetric tilt boundary", "specific_resistance_fOhm_m2": {"r²SCAN": 0.142, "PBEsol": 0.14, "LAK": 0.146}, "this_boundary's_over_that": {"r²SCAN": 340, "PBEsol": 270, "LAK": 390}}, "the_boundary": {"about": "In r²SCAN, for the clean boundary in the periodic bicrystal. A bond joins unlike atoms within 3.28 Å. An atom is disturbed if its neighbours lie, as a root mean square, over a tenth of the shortest bond from their places in either grain.", "lattice_constants_A": [3.202, 3.202, 7.818], "energy_J_m2": 2.357, "excess_volume_A3_per_A2": 0.25, "repeat's_area_A2": 51.3, "the_boundary's_plane_is": "no mirror or glide plane", "disturbed_atoms_per_nm2": 39.0, "net_bonds_missing_per_nm2": 3.9, "shortest_distances_A": {"bicrystal": {"Mo–Mo": 3.15, "Mo–Si": 2.5, "Si–Si": 2.21}, "bulk": {"Mo–Mo": 3.2, "Mo–Si": 2.6, "Si–Si": 2.58}}}, "its_electrons": {"method": "r²SCAN", "percent_reflected_at_0.15_eV_below_the_Fermi_level_at_it_and_0.15_eV_above": [79, 85, 86]}, "structure": {"repeat_in_the_plane_A": [[5.0625, -5.0625, 0.0], [5.0625, 5.0625, 0.0]], "lower_crystal": {"fills_the_heights_below_A": 5.346, "vectors_A": [[3.0375, -1.0125, 0.0], [1.0125, 3.0375, 0.0], [-2.025, -1.0125, 3.9091]], "atoms_A": [["Mo", 0.506, -1.012, 2.081], ["Si", 0.506, -1.012, 4.703], ["Si", 0.506, -1.012, 7.278]]}, "atoms_between_A": [["Mo", 3.544, 3.038, 6.002], ["Mo", 4.556, -4.051, 6.002], ["Mo", 5.568, -1.013, 6.002], ["Mo", 6.581, 2.025, 6.002], ["Mo", 2.532, 0.0, 6.002], ["Si", 5.57, 4.05, 7.285], ["Si", 6.581, -3.037, 7.281], ["Si", 7.593, 0.0, 7.285], ["Si", 3.544, -2.026, 7.285], ["Si", 4.556, 1.014, 7.285], ["Si", 4.554, -4.052, 8.613], ["Si", 5.567, -1.01, 8.613], ["Si", 2.534, -0.002, 8.613], ["Si", 6.581, 2.025, 8.616], ["Si", 3.546, 3.04, 8.613], ["Mo", 6.581, -3.037, 9.902], ["Mo", 3.544, -2.027, 9.911], ["Mo", 5.571, 4.05, 9.911], ["Mo", 7.592, 0.0, 9.911], ["Mo", 4.556, 1.015, 9.911], ["Si", 4.551, -4.061, 11.197], ["Si", 2.543, -0.005, 11.197], ["Si", 5.558, -1.007, 11.197], ["Si", 3.549, 3.049, 11.197], ["Si", 6.581, 2.025, 11.216], ["Si", 6.581, -3.037, 12.438], ["Si", 5.587, 4.013, 12.527], ["Si", 7.576, 0.037, 12.527], ["Si", 4.593, 1.03, 12.527], ["Si", 3.507, -2.043, 12.527], ["Mo", 4.507, -4.061, 13.798], ["Mo", 5.558, -0.963, 13.798], ["Mo", 2.543, -0.049, 13.798], ["Mo", 3.593, 3.049, 13.798], ["Mo", 6.581, 2.025, 13.846], ["Si", 6.581, -3.037, 14.787], ["Si", 4.342, 1.053, 15.133], ["Si", 5.609, 4.265, 15.133], ["Si", 7.553, -0.215, 15.133], ["Si", 3.759, -2.065, 15.133], ["Si", 4.341, 2.997, 16.646], ["Si", 2.491, -0.798, 16.646], ["Si", 5.609, -0.215, 16.646], ["Si", 8.821, 1.053, 16.646], ["Si", 6.581, -3.037, 16.992], ["Mo", 6.581, 2.025, 17.933], ["Mo", 0.495, -0.049, 17.981], ["Mo", 7.605, -0.963, 17.981], ["Mo", 4.507, -2.014, 17.981], ["Mo", 3.593, 1.001, 17.981], ["Si", 5.586, 0.037, 19.252], ["Si", 4.593, 3.02, 19.252], ["Si", 8.569, 1.03, 19.252], ["Si", 2.513, -1.05, 19.252], ["Si", 6.581, -3.037, 19.341], ["Si", 6.581, 2.025, 20.563], ["Si", 4.551, -2.014, 20.582], ["Si", 0.495, -0.005, 20.582], ["Si", 3.549, 1.001, 20.582], ["Si", 7.605, -1.007, 20.582], ["Mo", 5.571, 0.0, 21.868], ["Mo", 8.606, 1.015, 21.868], ["Mo", 4.556, 3.035, 21.868], ["Mo", 2.529, -1.012, 21.868], ["Mo", 6.581, -3.037, 21.877], ["Si", 4.554, -2.023, 23.166], ["Si", 6.581, 2.025, 23.162], ["Si", 0.504, -0.002, 23.166], ["Si", 3.546, 1.01, 23.166], ["Si", 7.596, -1.01, 23.166], ["Si", 4.556, 3.036, 24.494], ["Si", 8.606, 1.014, 24.494], ["Si", 2.53, -1.012, 24.494], ["Si", 6.581, -3.037, 24.498], ["Si", 5.57, 0.0, 24.494], ["Mo", 3.544, 1.012, 25.777], ["Mo", 7.594, -1.013, 25.777], ["Mo", 6.581, 2.025, 25.777], ["Mo", 0.506, 0.0, 25.777], ["Mo", 4.556, -2.024, 25.777]], "upper_crystal": {"fills_the_heights_above_A": 26.433, "vectors_A": [[3.0375, 1.0125, 0.0], [-1.0125, 3.0375, 0.0], [-1.0125, -2.025, 3.9091]], "atoms_A": [["Mo", 0.506, 0.0, 17.971], ["Si", 0.506, 0.0, 20.592], ["Si", 0.506, 0.0, 23.167]]}}, "notes_on_the_results": {"doubts": ["In r²SCAN, PBEsol and LAK: a crystal has few channels. ", "In PBEsol: the program didn't reach its target for the k-points.", "In the transmission's longer slab r²SCAN leaves a force of 0.17 eV/Å on a relaxed atom."]}, "run_times": ["r²SCAN relaxation between two leads, in our DFT code (130 atoms): 11 s on one H200.", "r²SCAN transmission in our DFT code (270 atoms): 4,207 s on one H200.", "PBEsol transmission in our DFT code (270 atoms): 443 s on one H200.", "LAK transmission in our DFT code (270 atoms): 6,549 s on one H200."]}